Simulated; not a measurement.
{"film": "Co", "face": "Co(0001)", "precursor": "Co2(CO)8", "co_reactants": ["(CH3)3CNH2"], "about": "A calculated cycle of thermal atomic layer deposition (ALD), in growth on one face of the film itself, so it says nothing of nucleation on another material. Its values are calculated, and use a measurement only where they say so. The precursor and the process may never have been tried, and volatility wasn't calculated. * marks an adsorbed species, (g) a gas and (s) a solid. Formulas show which atoms are joined, and no multiple bonds.", "caveat": "In rev-vdW-DF2's tests of this slab with Cl, CO and an adatom, a finer k-mesh than the energies' moved an energy of adsorption by up to 0.02 eV (1.2%), a wider cell (where the site was the same) by 0.01 eV (0.7%), and more held layers by 0.02 eV (0.9%), where the percentages are of those energies' mean size. r²SCAN+rVV10 makes the clean slab a stronger magnet than rev-vdW-DF2 does (1.80 μB an atom against 1.67), and can stand apart on it: counted from CH₄ and H₂, it puts a C atom 0.67 eV higher, against at most 0.13 on the pure metals without spin.", "series": ["Thermal ALD on Co(0001) with (CH3)3CNH2, in which the metal's precursor changes", "Thermal ALD on Co(0001) from Co2(CO)8, in which the co-reactant changes", "Thermal ALD from Co2(CO)8 and (CH3)3CNH2, in which the film or its face changes"], "conditions": "Co2(CO)8 at 10 Pa for 2 s, then (CH3)3CNH2 at 100 Pa for 10 s, each followed by 5 s in vacuum. Single Co(CO)4 units are in equilibrium with larger molecules, which are taken to land as such units with no barrier.", "method": {"slab": "The slab was cut from the crystal at rev-vdW-DF2's lattice (a = 2.478, c = 4.003 Å), and is 6.0 Å thick, with its lowest 50% of atoms held. It's a magnet in rev-vdW-DF2, with up to 1.7 μB on an atom, and the learned potentials that proposed its structures take no spin.", "dft": "Plane-wave PAW DFT in our DFT code. Each adsorbed fragment and each step was calculated alone on a slab about 11 to 14 Å wide. Learned potentials proposed poses and paths, and rev-vdW-DF2 gave the structures and the adsorbates' harmonic vibrations. r²SCAN+rVV10, optB88-vdW and RPBE are single points on those. optB88-vdW is close kin to rev-vdW-DF2, so their agreement shows little. RPBE has no dispersion, and can leave a molecule unbound on those structures, which acts as a false barrier to its landing, so its kinetics means little for bulky precursors.", "network": "The steps were listed by rule: the loss of each ligand, the scissions of small fragments, chosen transfers of H and of ligands, and the ways to volatile products. A step outside that list may be faster. A metal complex or silane that any of our cycles doses is taken only in the pose in which it lands, even where a step makes it on the face. Some have a form that is lower by 0.2 to about 2 eV, so such a step can be far too slow. A larger ligand breaks down only by the one or two routes that a rough search with the learned potential PET-MAD found easiest, and takes H in one order. That choice matters: for one Ru precursor, adding other cycles' carbon fragments cut the growth 7 to 600 times, and the precursor's own deposition thousands of times.", "rates": "Harmonic transition-state theory, on the adsorbates' own modes less a saddle's lowest, with those under 50 cm⁻¹ raised to that, and ideal gases with their full entropy. There's no tunnelling, and equivalent paths count once. Diffusion and a molecule's landing in its adsorbed state are assumed to have no barrier. An atom joins or leaves a solid, with no barrier, as a bare adatom. On a flat face a lone one usually lies well above the solid, so the last ligand may leave more easily at a real step or island. A metal atom can also do so with one of the face's O, as at a kink, and in a further run with one halogen. Either can give etching, which may or may not be real. Where DFT's layers of a compound film's own elements, or of Al or Zn, gather into islands, atoms also pass straight between those and the solids, which can speed etching as well as growth, though a step's values are a lone adatom's. Other atoms first have to leave theirs.", "simulation": "Our own mean-field rate equations, with 15 sites a nm² and nothing fitted to measurements, ran from the clean face for up to 100 cycles. Residues can go on building up for thousands, so even a growth that isn't marked as still changing may later fall, or stop. By-products never return, one with a metal, Si or B but no C or H leaves no faster than its vapour pressure in that functional allows (where it isn't also a reactant, and the calculated solids and 100 Pa of O2 can make it up; RPBE's is often many powers of ten above the others', and can give false etching), and the face keeps its structure. In a cycle, residues stay on top and block the face, and a solid that their chemical potentials favour is only noted. The precursor was also run by itself, on the steps that all its cycles on this face share, and once more with its metal's carbides, nitrides, oxides and phosphides free to grow and one atomic layer of the film within reach. Any carbon of its own can also become graphite, with no barrier, in a third such run, and in no other. In those three its own O, and its N except on a nitride, are crowded as its other fragments are. No other solid has a surface of its own, so the model can miss the growth of an oxide that ends a real window. The cycles ended sooner only where they repeated exactly, or were very slow to integrate. Any others are marked as still changing if their deposit varied by over 5% plus 0.005 atoms a nm² in the last 30, unless they swing. A swing's mean can depend on the time steps. Bare foreign adatoms that are under 1e-20 a site name no solid, unless the face also holds islands of them, or bare carbon chains.", "crowding": "A fragment's binding weakens as in DFT's layers of it, or of one with the same two or more atoms other than H, and steeply beyond the densest, which a small cell can make too sharp for a large ligand. Any other, and NH3, is raised by the layer's spreading pressure times its van der Waals footprint, and if it's volatile by at most its binding. Any attraction in DFT's layers is left out, unless single atoms gather into islands. A gas with a calculated vapour pressure counts as volatile above 1e-4 Pa, a sharp switch that can itself start or stop the growth. Only this cycle's own layers lend their curves, so another cycle on this face may crowd the same fragment differently. A molecule that may lie on top of the layer takes almost no room, so one that evaporates slowly can pile up past a layer. A metal complex's saddle is raised as its reactants are, and any other by the mean of its two sides. There are no hydrogen bonds between unlike species, so NH3 and H2O are hindered too much. In 5678 of our rev-vdW-DF2 calculations of a fragment or a saddle in a layer of another, made after this rule was chosen, the mean rise was 0.52 eV, and 0.80 eV by this rule, whose mean error was 0.50 eV (77% of the rises' mean size). 40% of those layers were of O, CO, Cl or F, and 75% on pure metals. A full layer can jam, since a step's products need their whole size in it, which can give a false lack of growth. Growth can be very sensitive to those sizes: making one residue 7% smaller cut one cycle's a hundredfold, and giving fragments that differ only in H their own sizes, in place of one, moved some onsets by over 200 K, in several functionals alike. The model also assumes that H crowds only H, that bare metal atoms crowd only each other, that a co-reactant's own O, N, halogen, Si, B, Al or Zn species crowd only each other (but for O beside a halide or oxide precursor), and that all the rest crowd each other. In DFT's layers those groups do crowd each other. The assumption stands in for a real layer's defects and for reactions on top of it, so the groups' amounts can add up to more than a real face holds. One further run has a single group. Where a layer was calculated in two cells, and its lone fragment binds more strongly in the wider one than in the narrower, that gain is left out, as is any smaller repulsion."}, "checks_against_measurements": ["This model missed our pass mark against published processes (70% of each outcome right, and temperatures within 50 K, better than guessing their median and 75% in order). So did an earlier version, whose cases guided its changes. It ran at its own doses, on flat faces, and is fitted to no case, but wasn't built blind to any. Growth counted, self-limited or not, at any temperature that the paper tried, unless one foreign solid stayed favoured. The figures are rev-vdW-DF2's. Its new cases are too few for a pass. Of 6 processes that grew the metal, it grew it in 3, but all of those are just old cases with one more dose. In 6 that grew an oxide or a nitride, it grew no metal, but nothing else either. For 7 precursors, its temperatures of decomposition were a mean 219 K from the published ones (42% of the absolute temperature; +162 K with its sign), or 120 K (23%; +40 K) if their carbon can become graphite, against 85 K for guessing their median. Many of the published ones are only upper bounds, and one is disputed. On the old cases, which are no test of the changes, it grew the metal in 19 of the 24 that did (RPBE in 4, and rev-vdW-DF2 in 2 if every adsorbate crowds every other), and wrongly in 3 of the 11 that didn't. It was off by 78 K (16%; +58 K) in 18 lowest reported temperatures of growth, against 47 K for guessing, and by 267 K (50%; +255 K) in 8 of decomposition, or 126 K (24%; +37 K) with graphite, against 86 K. Temperatures outside 50 to 650 °C count as those ends, and without graphite 9 of the 15 precursors didn't decompose below 650 °C. Most of the processes that grew the metal burn the ligands of Ru, Rh or Ir, and none confirms the model's growth from a chloride, or of a silicide or an aluminide.", "The model also missed our pass mark on published processes for Co, Cu, Ni, Pt, W and four nitrides, with no silicide or aluminide among them. They were listed beforehand, but the model was then changed after runs on closely related cycles, and a few weren't calculated. In rev-vdW-DF2 it grew the metal in 13 of 15 that did (7 if every adsorbate crowds every other, and 4 in RPBE), though two of those were only a Cu precursor's own decomposition. The count stayed at 13 until more of nitrogen's steps were added, which made it 14, but that came after these results had been seen, so the gain is no test. It grew the metal in just 2 of 12 more that had been set aside as poorer tests. It grew a conducting nitride in 2 of 10 that did, and only from 450 °C. Of 28 that gave an oxide, another nitride or nothing, it wrongly grew the conductor in 11 (4 with that crowding), and nothing in 14. With O₂ or O₃ as the only co-reactant, all 12 processes of Co, Cu, Ni and W really gave oxides, but it gave the metal in 7. It was off by a mean 122 K (23% of the absolute temperature; +89 K with its sign) in 11 lowest reported temperatures of growth, most of all on the nitrides, against 79 K for guessing their median. In 11 temperatures of decomposition, many only bounds and none on Cu or Ni, it was off by 264 K (51%; +264 K), or 135 K (26%; +84 K) with graphite, against 66 K. Those figures count as 650 °C the 2 that didn't grow below that, and the 7 that didn't decompose (1 with graphite).", "Against the tabulated enthalpies of 26 whole reactions of 12 precursors (halides, carbonyls and RuO₄), for each molecule of precursor, the mean absolute error was 1.57 eV (47% of the mean size) in rev-vdW-DF2, 1.59 (47%) in r²SCAN+rVV10, 1.94 (57%) in optB88-vdW and 1.76 (52%) in RPBE. Every one was too far uphill in every method, so the methods' spread doesn't show this error. VASP repeated three of them in all but RPBE, and was a further 0.05 to 0.36 eV uphill (2% to 13% of the error). In rev-vdW-DF2, 93 differences between them of over 0.3 eV (5.1 on average) were 15% off, and 95% had the right sign. So rev-vdW-DF2 missed our pass mark (0.5 eV and 15%). For 3 that burn two precursors' ligands, the mean absolute error was 5.53 eV (8.9% of the mean size) in rev-vdW-DF2, 4.46 (7.1%) in r²SCAN+rVV10, 5.67 (9.1%) in optB88-vdW and 4.88 (7.8%) in RPBE. So rev-vdW-DF2 missed our pass mark (the same).", "Against 15 barriers of small molecules on Ru, Rh, Ir and NiAl, derived from measurements (three are those of functionals that match molecular beams, one of them RPBE), the mean absolute error was 0.41 eV (46% of the mean size) in rev-vdW-DF2, 0.50 (55%) in r²SCAN+rVV10, 0.35 (39%) in optB88-vdW and 0.16 (18%) in RPBE. On average rev-vdW-DF2 put the 7 from the gas 0.56 eV (77%) too low, the 5 splittings on the surface 0.29 eV (31%) too low and the 3 recombinations 0.28 eV (22%) too high. In rev-vdW-DF2, 29 differences between them of over 0.2 eV (0.87 on average) were 58% off, and 86% had the right sign. So rev-vdW-DF2 missed our pass mark (0.2 eV and 25%, with differences under 50% off and 85% right in sign). RPBE met it. Trends between faces are barely tested. No measured case had a halogen, a precursor or a large ligand, or was on Mo or a silicide.", "Against 9 binding energies of H, O and small molecules on Ru, Rh and Ir, derived from measurements, the mean absolute error was 0.33 eV (29% of the mean size) in rev-vdW-DF2, 0.49 (43%) in r²SCAN+rVV10, 0.33 (29%) in optB88-vdW and 0.29 (25%) in RPBE. In rev-vdW-DF2, all of them were too strong. RPBE's error is mostly that of NH₃ and two alkanes, which it binds too weakly or not at all. In rev-vdW-DF2, 7 differences between them of over 0.2 eV (0.61 on average) were 25% off, and 100% had the right sign. So rev-vdW-DF2 missed our pass mark (0.2 eV and 25%, with differences under 50% off and 85% right in sign). Trends between faces are barely tested. No measured case had a halogen, a precursor or a large ligand, or was on Mo or a compound."], "this_network": {"fragments": 73, "steps": {"with a saddle": 119, "with no saddle on their lowest proposed path": 2, "with an estimated top": 1, "left out for want of a value": 1}, "layers": 16, "left_out": ["CH3NH2* → CH3* + NH2*"]}, "how_steps_are_given": "Each functional's list is the reaction energy and the barrier (electronic, in eV), and log10 of the rate constant per second at 200, 300 and 400 °C. All are for the bare face, and count from reactants that lie apart, so crowding changes them. A rate is the constant times each reactant's coverage, and a landing's is for one site at its dose's pressure. The bonds and the prefactor are rev-vdW-DF2's, and the prefactor goes with the electronic barrier at 300 °C. The lists of fastest steps rank only scissions, chosen transfers and desorption, and not additions or most other reverse steps, which may be faster.", "cycle": {"simulation": "rev-vdW-DF2's at 50 °C", "outcome": "unlimited growth, with solid C favoured", "its last cycle's balance for each Co atom, to two figures, without traces but with side reactions, which an endless supply of gas can make huge": "0.5 Co2(CO)8(g) → Co(s) + 4 CO(g)", "route": "One closed route along that cycle's net flows, for one unit of Co. Others run beside it, so its net reaction needn't be the balance. On balance this route takes up no (CH3)3CNH2.", "net": {"reaction": "1/2 Co2(CO)8(g) → Co(s) + 4 CO(g)", "electronic energy, and free energy at 200, 300 and 400 °C with each gas at 1 bar, in eV": {"rev-vdW-DF2": [3.22, 0.56, 0.05, -0.44], "r²SCAN+rVV10": [3.19, 0.53, 0.03, -0.47], "optB88-vdW": [3.13, 0.47, -0.04, -0.53], "RPBE": [2.66, 0.0, -0.51, -1.01]}, "agreement": "The functionals disagree on the sign at 300 °C, where they differ by up to 0.56 eV, or 356% of its mean size.", "by_other_methods": {"about": "Enthalpy at 298 K, partly from measurement. The gases and the solid's free atoms are in each method, in Gaussians, with rev-vdW-DF2's vibrations. The atoms condense by their elements' measured enthalpies of sublimation (CRC Handbook, 2000), and a compound forms from its elements in rev-vdW-DF2. It has no spin–orbit coupling, whose lowering of a heavy atom would put deposition further downhill. No rate or simulation uses it. Against the tabulated enthalpies of 12 reductions of gaseous halides and oxides by H₂, the mean absolute error was 0.46 eV (20% of the mean size) in ωB97M-V, 0.55 (23%) in ωB97M(2) and 0.35 (15%) in CCSD(T). So ωB97M-V missed our pass mark (0.5 eV and 15%). On the 26 reactions by which the slabs' methods were checked, the mean absolute error was 0.72 eV (21% of the mean size) in ωB97M-V, 0.85 (25%) in ωB97M(2) and 0.32 (9.4%) in CCSD(T). On the 3 that burn ligands, the mean absolute error was 1.68 eV (2.7% of the mean size) in ωB97M-V, 1.68 (2.7%) in ωB97M(2) and 0.32 (2.1%) in CCSD(T) (on the 1 that gave a value). No scored case had Rh or Ir. The double hybrid ωB97M(2) can break down on Ni and Co complexes: it gives 4.0 eV for Ni(CO)4 → Ni + 4 CO, over twice CCSD(T)'s 1.9. No scored case had Co.", "enthalpy_at_25_°C_eV": {"ωB97M-V": 0.33, "ωB97M(2)": 4.22}}}, "doses": [{"dose": "Co2(CO)8", "sum": "1/2 Co2(CO)8(g) → Co(s) + 4 CO(g)", "steps": [{"step": "Co2(CO)8(g) → 2 Co(CO)4*", "times": "1/2", "rev-vdW-DF2": [-5.56, 0.0, 3.6, 2.5, 0.4], "r²SCAN+rVV10": [-5.48, 0.0, 2.9, 0.5, -1.3], "optB88-vdW": [-5.08, 0.0, 3.5, 2.0, -0.1], "RPBE": [-1.24, 0.0, -2.9, -4.4, -5.5]}, {"step": "Co(CO)4* → Co(CO)3* + CO*", "note": "In DFT further bonds parted beyond its top.", "rev-vdW-DF2": [-0.08, 10.7, 11.2, 11.5], "r²SCAN+rVV10": [-0.14, 0.13, 11.9, 12.2, 12.3], "optB88-vdW": [-0.14, 0.21, 11.0, 11.4, 11.7], "RPBE": [-0.46, 0.06, 12.6, 12.8, 12.9], "bonds_at_the_saddle": "Co–O 2.48 Å", "log10_prefactor": 13.3}, {"step": "Co(CO)3* → Co(CO)2* + CO*", "rev-vdW-DF2": [-0.14, 0.1, 11.4, 11.6, 11.7], "r²SCAN+rVV10": [0.16, 0.31, 9.2, 9.8, 10.2], "optB88-vdW": [-0.13, 0.18, 10.6, 10.9, 11.1], "RPBE": [-0.21, 0.3, 9.3, 9.9, 10.2], "bonds_at_the_saddle": "Co–O 2.38 Å", "log10_prefactor": 12.5}, {"step": "Co(CO)2* → Co(CO)* + CO*", "rev-vdW-DF2": [0.17, 0.28, 10.3, 10.8, 11.2], "r²SCAN+rVV10": [0.16, 0.21, 11.1, 11.4, 11.7], "optB88-vdW": [0.18, 0.29, 10.2, 10.7, 11.1], "RPBE": [0.16, 0.26, 10.4, 10.9, 11.3], "bonds_at_the_saddle": "Co–O 3.15 Å", "log10_prefactor": 13.2}, {"step": "Co(CO)* → Co* + CO*", "rev-vdW-DF2": [-0.07, 0.08, 11.8, 12.0, 12.1], "r²SCAN+rVV10": [-0.07, 0.04, 12.2, 12.3, 12.4], "optB88-vdW": [-0.1, 0.05, 12.1, 12.2, 12.3], "RPBE": [-0.18, 0.0, 13.0, 12.9, 12.9], "bonds_at_the_saddle": "Co–O 2.92 Å", "log10_prefactor": 12.7}, {"step": "CO* → CO(g)", "times": "4", "rev-vdW-DF2": [1.79, 1.79, -2.8, 0.4, 2.6], "r²SCAN+rVV10": [1.69, 1.69, -1.8, 1.2, 3.3], "optB88-vdW": [1.71, 1.71, -2.0, 1.0, 3.2], "RPBE": [1.22, 1.22, 3.2, 5.3, 6.8], "log10_prefactor": 16.1}, {"step": "Co* → Co(s)", "reaction_energy_eV": {"rev-vdW-DF2": -1.03, "r²SCAN+rVV10": -0.95, "optB88-vdW": -0.98, "RPBE": -0.94}}]}]}, "competing_reactions": {"fastest_steps_of_each_reactant_and_ligand": {"Co(CO)4*": [{"step": "Co(CO)4* → Co(CO)3* + CO*", "values": "as above"}, {"step": "Co(CO)4* → Co(CO)4(g)", "rev-vdW-DF2": [3.64, 3.64, -18.9, -12.1, -7.3], "r²SCAN+rVV10": [3.48, 3.48, -17.2, -10.7, -6.2], "optB88-vdW": [3.37, 3.37, -16.0, -9.7, -5.3], "RPBE": [1.08, 1.08, 8.4, 10.4, 11.8], "log10_prefactor": 19.9}], "(CH3)3CNH2*": [{"step": "(CH3)3CNH2* → (CH3)3CNH2(g)", "rev-vdW-DF2": [1.14, 1.14, 5.8, 7.7, 9.1], "r²SCAN+rVV10": [1.28, 1.28, 4.3, 6.5, 8.0], "optB88-vdW": [1.21, 1.21, 5.0, 7.1, 8.5], "RPBE": [0.12, 0.12, 13.0, 13.1, 13.1], "log10_prefactor": 17.7}, {"step": "(CH3)3CNH2* → CH3C(CH2)(CH3)NH2* + H*", "rev-vdW-DF2": [0.1, 0.83, 5.0, 6.2, 7.2], "r²SCAN+rVV10": [0.05, 0.93, 3.9, 5.4, 6.4], "optB88-vdW": [0.23, 0.94, 3.8, 5.3, 6.4], "RPBE": [0.54, 1.17, 1.4, 3.3, 4.7], "bonds_at_the_saddle": "C–H 1.58 Å", "log10_prefactor": 13.6}], "CO*": [{"step": "CO* → CO(g)", "values": "as above"}, {"step": "CO* → C* + O*", "rev-vdW-DF2": [0.54, 2.28, -11.9, -7.7, -4.8], "r²SCAN+rVV10": [0.79, 2.39, -13.0, -8.7, -5.6], "optB88-vdW": [0.55, 2.31, -12.1, -7.9, -5.0], "RPBE": [0.97, 2.62, -15.5, -10.7, -7.3], "bonds_at_the_saddle": "C–O 1.80 Å", "log10_prefactor": 12.4}]}, "the_precursor_alone": {"about": "One dose and purge of the precursor on the clean face at 400 °C, in rev-vdW-DF2's simulation.", "gases_given_off_less_taken_up_per_nm2": {"CO(g)": 620000, "Co(CO)4(g)": -160000, "Co2(CO)8(g)": -81}, "left_on_each_nm2": {}, "one_of_its_routes": "Co(CO)4(g) → Co(s) + 4 CO(g)", "steps": [{"step": "Co(CO)4(g) → Co(CO)4*", "rev-vdW-DF2": [-3.64, 0.0, 2.8, 3.7, 3.7], "r²SCAN+rVV10": [-3.48, 0.0, 3.7, 3.7, 3.7], "optB88-vdW": [-3.37, 0.0, 3.1, 3.7, 3.7], "RPBE": [-1.08, 0.0, 3.8, 3.7, 3.7]}, {"step": "Co(CO)4* → Co(CO)3* + CO*", "values": "as above"}, {"step": "Co(CO)3* → Co(CO)2* + CO*", "values": "as above"}, {"step": "Co(CO)2* → Co(CO)* + CO*", "values": "as above"}, {"step": "Co(CO)* → Co* + CO*", "values": "as above"}, {"step": "CO* → CO(g)", "times": "4", "values": "as above"}, {"step": "Co* → Co(s)", "values": "as above"}]}, "by_thermodynamics": {"about": "Each reactant's most favourable overall reaction by itself or with the film, whatever its rate, among the calculated solids and this network's gases, by rev-vdW-DF2's free energy at 300 °C.", "Co2(CO)8": {"reaction": "Co(CO)4(g) → Co(s) + 2 C(s) + 2 CO2(g)", "electronic energy, and free energy at 200, 300 and 400 °C with each gas at 1 bar, in eV": {"rev-vdW-DF2": [-2.71, -2.78, -2.8, -2.82], "r²SCAN+rVV10": [-2.86, -2.93, -2.95, -2.97], "optB88-vdW": [-2.55, -2.62, -2.65, -2.67], "RPBE": [-2.08, -2.15, -2.17, -2.19]}, "agreement": "The functionals agree on the sign at 300 °C, where they differ by up to 0.78 eV, or 30% of its mean size."}, "(CH3)3CNH2": {"reaction": "(CH3)3CNH2(g) → 5/4 C(s) + 1/2 N2(g) + 11/4 CH4(g)", "electronic energy, and free energy at 200, 300 and 400 °C with each gas at 1 bar, in eV": {"rev-vdW-DF2": [-0.53, -2.19, -2.48, -2.77], "r²SCAN+rVV10": [-0.49, -2.15, -2.44, -2.73], "optB88-vdW": [-0.62, -2.29, -2.58, -2.87], "RPBE": [-0.92, -2.58, -2.88, -3.17]}, "agreement": "The functionals agree on the sign at 300 °C, where they differ by up to 0.44 eV, or 17% of its mean size."}}, "decomposition_in_the_gas": {"method": "Single points in Gaussian bases in our DFT code, on PBE0-D3(BJ) structures, for the single steps that a search with the learned potential OrbMol-v2 found likeliest. Saddles have transition-state theory's rates, and bonds that break without one a ceiling, from rejoining at every collision. The rates are for 10 Pa of the vapour in 100 Pa of N2, and are forward ones alone, so less is lost where the products rejoin. Surfaces, chains and routes of several steps aren't counted, and can be far faster. Against 5 measured rates of silanes' and aluminium alkyls' eliminations at high pressure, the rates were off by a mean factor of 18.1 in ωB97M-V, 19.8 in PBE0-D3(BJ) and 86.0 in r²SCAN-D4. As free-energy barriers, in ωB97M-V, 8 differences between them of over 0.2 eV (0.68 on average) were 29% off, and 100% had the right sign. So ωB97M-V missed our pass mark (tenfold, with differences under 50% off and 85% right in sign). No transition metal's rate was checked, nor the slowing at low pressure. These rates aren't in the simulation.", "Co2(CO)8": {"fastest_at_400_°C": "Co(CO)4 → Co(CO)3 + CO", "doubts": ["Some of these results are doubtful; see the notes after them."], "log10 of a ceiling on the calculated channels' forward rate per second at 200, 300 and 400 °C": {"ωB97M-V": [3.9, 5.0, 5.7], "PBE0-D3(BJ)": [2.6, 4.2, 5.1], "r²SCAN-D4": [4.0, 2.8, 4.0], "ωB97M(2)": [-4.2, -0.1, 2.8], "CCSD(T)": [4.8, 3.4, 4.5]}, "note": "The rate also counts the bridged molecule's own channels, which fade as it splits, so it can fall with temperature.", "notes_on_the_results": {"doubts": ["ωB97M-V's energy of Co(CO)4 → Co(CO)3 + CO is 36 kJ/mol below CCSD(T)'s 147 (both electronic), so the main value is unsure.", "The energy of Co(CO)4 → Co(CO)3 + CO by ωB97M(2) lies 40 kJ/mol outside the other functionals' 111 to 160 (all electronic). Either side may be wrong."]}}, "(CH3)3CNH2": {"fastest_at_400_°C": "(CH3)3CNH2 → CH3C(CH3)NH2 + CH3", "log10 of a ceiling on the calculated channels' forward rate per second at 200, 300 and 400 °C": {"ωB97M-V": [-17.9, -11.6, -7.0], "PBE0-D3(BJ)": [-16.1, -9.9, -5.6], "r²SCAN-D4": [-13.8, -7.9, -3.9], "ωB97M(2)": [-18.6, -12.3, -7.6], "CCSD(T)": [-18.3, -11.8, -7.1]}}}}, "simulated_growth": {"about": "Simulated every 25 °C. Growth is the metal's atoms a nm² in the last cycle, and counts from 0.15. It's unlimited, as in chemical vapour deposition, if it's over 30 or if a dose of the precursor by itself still deposits over a quarter as much after 200 to 1,900 s of it, on the shared steps, which lack any traps or routes that this cycle's add. That deposit may then still be changing, by tenfold or more. What one reactant deposits otherwise is named at about that share, and etching is a net loss of the metal. Such rates assume an endless supply of gas. Self-limited growth needn't be saturated, since the cycle may clear the residues that stop a reactant by itself. A window is where growth is self-limited, the metal's share of the deposit is within 9 at.% of the film's, the precursor doesn't go on depositing with its residues, and no foreign solid is named. One is named only if it's favoured at the end of every dose (in unlimited growth, of the precursor's), among the elements and the incomplete set of compounds, nearly all binary, that were calculated. The face also has to hold over one atom a nm² of each of its foreign elements, even if only in whole ligands, so a solid may be favoured within a window too. Of several, the one that gains most for each of its atoms is named, though another may be more stable. All four functionals put every checked deposition from a halide, a carbonyl or RuO4 too far uphill, by about half of its enthalpy's mean size, so a lack of growth, or etching, may be false even where they agree.", "doubt": "With no Hubbard U, rev-vdW-DF2 forms CoO from its elements with a static energy of -1.58 eV, 32% less in size than r²SCAN+rVV10's -2.33, so it may miss an oxide. The precursor's carbon has no sink in the model's main runs, so any that stays shuts the face, and limits the growth by assumption. A lack of deposition by the precursor alone, or a window's upper end, is therefore no sign that it's stable. In the other limit, if its carbon can also become graphite with no barrier, which may be too easy, the precursor alone first goes on depositing at 50 °C in rev-vdW-DF2. Only bare C atoms and chains become graphite, so any other fragments can jam the face, and delay that by over 100 K. Near or below the simulated amounts of C*, DFT's layers rebuild the face or react, so their saturation is unsure, and a real face may go on reacting.", "rev-vdW-DF2": {"outcomes": {"50 to 650 °C": "unlimited growth, with solid C favoured"}, "°C": [100, 150, 200, 250, 300, 350, 400], "Co in a cycle": [27, 38, 340, 3100, 20000, 86000, 120000], "Co from the precursor alone, with no sink for its carbon": [28, 1100, 19000, 160000, 170000, 160000, 160000], "Co from the precursor alone, if its residues can form solids, and its carbon graphite, with no barrier": [28, 1100, 19000, 160000, 170000, 160000, 160000], "still_changing_in_the_last_cycle": "125 to 150, 375 to 400 and 475 to 650 °C", "C left in broken ligands by its first dose": [0, 0, 0, 0, 0, 0, 0]}, "r²SCAN+rVV10": {"outcomes": {"50 to 650 °C": "unlimited growth, with solid C favoured"}, "°C": [100, 150, 200, 250, 300, 350, 400], "Co in a cycle": [52, 470, 620, 24000, 98000, 27000, 130000], "Co from the precursor alone, with no sink for its carbon": [72, 2600, 39000, 170000, 170000, 160000, 160000], "Co from the precursor alone, if its residues can form solids, and its carbon graphite, with no barrier": [72, 2600, 39000, 170000, 170000, 160000, 160000], "still_changing_in_the_last_cycle": "100 and 200 to 225 °C", "C left in broken ligands by its first dose": [0, 0, 0, 0, 0, 0, 0]}, "optB88-vdW": {"outcomes": {"50 to 650 °C": "unlimited growth, with solid C favoured"}, "°C": [100, 150, 200, 250, 300, 350, 400], "Co in a cycle": [80, 44, 510, 3000, 18000, 77000, 120000], "Co from the precursor alone, with no sink for its carbon": [90, 3000, 46000, 190000, 170000, 160000, 160000], "Co from the precursor alone, if its residues can form solids, and its carbon graphite, with no barrier": [90, 3000, 46000, 190000, 170000, 160000, 160000], "still_changing_in_the_last_cycle": "125, 200 to 300 and 350 to 650 °C", "C left in broken ligands by its first dose": [0, 0, 0, 0, 0, 0, 0]}, "RPBE": {"outcomes": {"50 to 125 °C": "unlimited growth", "150 to 300 °C": "unlimited growth, with solid C favoured", "325 to 650 °C": "unlimited growth"}, "°C": [100, 150, 200, 250, 300, 350, 400], "Co in a cycle": [2300, 23000, 110000, 160000, 170000, 160000, 140000], "Co from the precursor alone, with no sink for its carbon": [2300, 23000, 110000, 160000, 170000, 160000, 140000], "Co from the precursor alone, if its residues can form solids, and its carbon graphite, with no barrier": [2300, 23000, 110000, 160000, 170000, 160000, 140000], "C left in broken ligands by its first dose": [0, 0, 0, 0, 0, 0, 0]}, "rev-vdW-DF2, if every adsorbate crowds every other": {"50 °C": "unlimited growth", "75 to 650 °C": "unlimited growth, with solid C favoured"}}, "one_simulated_cycle": {"about": "Cycle 99 of rev-vdW-DF2's simulation at 50 °C, on each nm². Only the largest amounts are given.", "doses": [{"dose": "Co2(CO)8", "gases_given_off_less_taken_up": {"CO(g)": 1.1, "Co2(CO)8(g)": -0.13}, "left_after_its_purge": {"CO*": 9.4}}, {"dose": "(CH3)3CNH2", "gases_given_off_less_taken_up": {}, "left_after_its_purge": {"CO*": 9.4}}]}, "simulated_window_up_to_400_°C": {"rev-vdW-DF2": "none", "r²SCAN+rVV10": "none", "optB88-vdW": "none", "RPBE": "none", "agreement": "No functional has one.", "rev-vdW-DF2, if every adsorbate crowds every other": "none", "rev-vdW-DF2, if the steps whose tops weren't found have no barrier": "none"}}